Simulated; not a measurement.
{"formula": "Tl3MnSb2Se6", "space_group": "C2/m", "property": "electric field gradients and quadrupole couplings", "method": {"name": "r²SCAN+rVV10", "program": "dft", "known_error": "In our tests on 74 crystals, none a known magnet or with a U, 83 quadrupole couplings lay typically 10% from the measured ones, but small ones can be far off, and in four salts with nearly degenerate d orbitals Fe's Mössbauer splittings were mostly 1.6 to 3 times too large."}, "notes": ["The gradients are for atoms at rest. Vzz is the tensor's principal value of largest size. A coupling is the size of eQVzz/h, for the isotope's tabulated quadrupole moment Q (Stone, IAEA, INDC(NDS)-0833, 2021). A site's number counts its element's sites in the structure's order.", "Spin–orbit coupling is left out, which can move the gradients at and beside Tl and Sb. In our tests it moved some heavy elements' by next to nothing, and Bi's in Bi₂Se₃ by over half.", "We haven't compared a gradient at Tl1 and Tl2 with measurement, so the known error doesn't cover it.", "The gradients are those of the magnetic state, whose order, uneven filling of the orbitals or slight distortion can give a site a gradient or an asymmetry that the structure's symmetry forbids. Where it makes a site's atoms differ, the largest is given. An NQR line leaves out the hyperfine field of that order, which would split it.", "The remaining notes are on the crystal's structure and ground state.", "Without a U, r²SCAN+rVV10 can turn an insulating sulfide or selenide with moments into a metal, as r²SCAN did GaV₄S₈ in our tests, though most such metals had no gap in HSE06 either.", "r²SCAN+rVV10 can give a metal moments that are too large, or that the real one lacks, and can choose the wrong order."], "caution": "Some of these results are doubtful; see the notes after them.", "structure": {"cell": {"a": 7.044, "b": 12.178, "c": 7.753, "beta": 107.69}, "sites": [["Tl", "2a", 0, 0, 0], ["Tl", "4g", 0, 0.3283, 0], ["Mn", "2d", 0, 0.5, 0.5], ["Sb", "4h", 0, 0.1658, 0.5], ["Se", "4i", 0.2538, 0, 0.7101], ["Se", "8j", 0.2261, 0.3422, 0.7064]], "relaxed_in": "r²SCAN+rVV10", "starting_structure": "a calculated one from the Alexandria database"}, "values": {"sites": {"Tl1": {"Vzz_1e21_V_per_m2": -8.7, "asymmetry": 0.45}, "Tl2": {"Vzz_1e21_V_per_m2": -7.89, "asymmetry": 0.15}, "Mn": {"Vzz_1e21_V_per_m2": 0.05, "asymmetry": 0.11, "isotope": "55Mn", "quadrupole_coupling_size_MHz": 0.377, "highest_NQR_line_MHz": 0.113}, "Sb": {"Vzz_1e21_V_per_m2": 0.18, "asymmetry": 0.36, "Vzz_axis": "at 22° to its shortest bond (to Se)", "isotope": "121Sb", "quadrupole_coupling_size_MHz": 2.4, "highest_NQR_line_MHz": 0.703}, "Se1": {"Vzz_1e21_V_per_m2": -10.4, "asymmetry": 0.18}, "Se2": {"Vzz_1e21_V_per_m2": -9.08, "asymmetry": 0.16}}}, "ground_state": {"method": "r²SCAN+rVV10", "program": "dft", "energy_above_hull_meV_per_atom": 15, "magnetic_order": "ferromagnetic"}, "notes_on_the_results": {"notes": ["At Sb, a coarser mesh of k-points changes the gradient by 8%.", "By Löwdin's projections, Sb's p orbital along the axis of Vzz holds 0.81 electrons, and the two across it 0.81 each on average. These counts move charge from anions to cations, so they compare only between sites with like neighbours, and to about 0.03 electron. In our tests an imbalance of under 0.2 electron followed the gradient poorly.", "At Tl1, Tl2, Mn, Se1 and Se2, a coarser mesh of k-points may change the gradient by up to a quarter, or by 0.04 × 10²¹ V/m² where it is small.", "The remaining notes are on the crystal's structure and ground state.", "The ground state's Fermi level lies about 0.4 eV below a gap of about 0.5 eV, with 1 hole between them for every 12 atoms."]}, "run_times": {"this_property": ["r²SCAN+rVV10 single point with electric field gradients, 2 runs (12 atoms, spin-polarised): 55 s (294 k-points) and 2.7 min (648 k-points) on 16 vCPUs.", "r²SCAN+rVV10 single point (12 atoms, 294 k-points, spin-polarised): 67 s on 16 vCPUs (AMD EPYC).", "Together these used 76 vCPU-minutes."]}}